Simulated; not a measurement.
{"formula": "Ni6RhZn", "space_group": "P4/mmm", "property": "Bader charges", "method": {"name": "r²SCAN, with Bader's analysis of the density", "program": "our DFT code", "known_error": "In our tests on over 100 crystals, our DFT code's and VASP's mean charges of an element differed by 0.01 e in the median, and by about 0.3 e at most, in perchlorates, where our DFT code's match a calculation with all the electrons."}, "notes": ["Sites are numbered by element in the order of the structure's list, and are given only where an element's atoms differ by 0.05 e or more.", "A Bader charge is not an oxidation state: in a salt it's usually smaller, and in an alloy it also counts how the atoms share the space.", "Our own script averages the atoms' charges, and gives any maximum of the density on a bond between two like atoms of a non-metal or metalloid to those atoms.", "Electrons between the atoms, as in an electride, count as an atom's unless the density has a maximum there.", "The remaining notes are on the crystal's structure and ground state.", "r²SCAN can give a metal moments that are too large, or that the real one lacks, and can choose the wrong order."], "caution": "The crystal's structure or ground state is in some doubt; see the notes after the results.", "values": {"mean_charges_e": {"Ni": 0.0, "Rh": -0.29, "Zn": 0.29}, "charges_of_unlike_sites_e": {"Ni1": 0.09, "Ni2": -0.08, "Ni3": 0.0}, "mean_basin_volumes_Å3": {"Ni": 10.9, "Rh": 14.3, "Zn": 10.6}}, "structure": {"cell": {"a": 3.567, "c": 7.079}, "sites": [["Ni", "1a", 0, 0, 0], ["Ni", "1b", 0, 0, 0.5], ["Ni", "4i", 0, 0.5, 0.2521], ["Rh", "1c", 0.5, 0.5, 0], ["Zn", "1d", 0.5, 0.5, 0.5]], "relaxed_in": "r²SCAN", "starting_structure": "a calculated one from the Alexandria database"}, "ground_state": {"method": "r²SCAN", "program": "our DFT code", "energy_above_hull_meV_per_atom": 48, "magnetic_order": "ferromagnetic"}, "notes_on_the_results": {"notes": ["The remaining notes are on the crystal's structure and ground state.", "The ground state leaves out spin–orbit coupling, which is strong on Rh, and can change or remove the moments, and with them the order and any gap."]}, "run_times": {"this_property": ["Our DFT code, r²SCAN single point with Bader charges (8 atoms, 968 k-points, spin-polarised): 2.7 min on 4 vCPUs (Intel Xeon)."]}}